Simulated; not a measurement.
{"formula": "YAuSnSeS2", "space_group": "Cmcm", "property": "orbital make-up of the electronic states", "method": {"name": "r²SCAN+rVV10, with Löwdin's projections of the states", "program": "our DFT code", "known_error": "In our tests on 61 crystals, our DFT code and VASP agreed within 0.05 eV on a centre and 1 point on a share nine times in ten, but another choice of orbitals often changes a share by 10 to 60% of itself, and typically moves a centre by 0.1 eV, or by 0.3 for an early metal's d and 0.7 for a metal's p."}, "notes": ["Our DFT code projects the states on free atoms' orbitals, made orthogonal by Löwdin's method, and our own script averages over energy, so counts and shares are approximate.", "A shell's centre is the mean energy of the middle 80% of its filled states, over all its element's atoms, and its marks are the means around their 10% and 90% points. Its count includes its share of the bonds, so a formally empty shell has one too.", "Energies are from the valence-band top, and states are counted down to −12 eV, or −17 for Y 4d, Sn 5s, Sn 5p, Se 4p and S 3p. A shell may have gaps between its marks, so its centre is a mean and needn't be a level. Weight in a distant band can pull a mark far out, and the centre too.", "The shares of the highest filled and the lowest empty state are means over any states that are degenerate with them. Those within 0.3 eV can differ, since a flatter band nearby can outweigh that state.", "The rest of the states lies in shells that aren't named, such as most elements' outer s, or in no orbital, as between the atoms. Most metals' empty p shells aren't projected on, so their neighbours' counts and shares take in part of that weight.", "The d shell of Y is wide enough to take in part of the neighbours' states, so its weight in the filled states can be too high.", "These states are calculated without spin–orbit coupling, which would split Au 5d, Se 4p and Sn 5p."], "caution": "The crystal's structure or ground state is in some doubt; see the notes after the results.", "values": {"filled_shells": {"Y 4d": {"electrons_per_atom": 1.7, "centre_eV": null, "lower_mark_eV": null, "upper_mark_eV": -1.7}, "Au 5d": {"electrons_per_atom": 9.5, "centre_eV": -4.51, "lower_mark_eV": -5.7, "upper_mark_eV": -2.4}, "Sn 5s": {"electrons_per_atom": 1.9, "centre_eV": -6.31, "lower_mark_eV": -8.9, "upper_mark_eV": -1.1}, "Sn 5p": {"electrons_per_atom": 1.7, "centre_eV": null, "lower_mark_eV": null, "upper_mark_eV": -1.9}, "Se 4p": {"electrons_per_atom": 4.6, "centre_eV": -3.28, "lower_mark_eV": -5.7, "upper_mark_eV": -1.5}, "S 3p": {"electrons_per_atom": 4.8, "centre_eV": -3.05, "lower_mark_eV": -5.7, "upper_mark_eV": -1.4}}, "shares_within_0.3_eV_of_the_valence_band_top_percent": {"Se 4p": 30, "Sn 5s": 23, "S 3p": 16, "Au 5d": 15, "Sn 5p": 6, "Y 4d": 4, "the rest": 7}, "shares_within_0.3_eV_of_the_conduction_band_bottom_percent": {"Sn 5p": 35, "Y 4d": 31, "S 3p": 9, "Au 5d": 4, "Se 4p": 4, "Sn 5s": 1, "the rest": 15}, "shares_of_the_highest_filled_state_percent": {"Se 4p": 27, "Sn 5s": 23, "S 3p": 18, "Au 5d": 16, "Sn 5p": 6, "the rest": 8}, "shares_of_the_lowest_empty_state_percent": {"Y 4d": 39, "Sn 5p": 39, "S 3p": 7, "Au 5d": 2, "Sn 5s": 1, "Se 4p": 1, "the rest": 12}}, "structure": {"cell": {"a": 4.072, "b": 14.024, "c": 10.43}, "sites": [["Y", "4a", 0, 0, 0], ["Au", "4c", 0, 0.3531, 0.25], ["Sn", "4c", 0, 0.7028, 0.25], ["Se", "4c", 0, 0.0676, 0.25], ["S", "8f", 0, 0.3684, 0.0257]], "relaxed_in": "r²SCAN+rVV10", "starting_structure": "a calculated one from the Open Quantum Materials Database"}, "ground_state": {"method": "r²SCAN+rVV10", "program": "our DFT code", "energy_above_hull_meV_per_atom": 112, "magnetic_order": "none"}, "notes_on_the_results": {"notes": ["Part of Y 4d lies far down, among the s bands, which pull its lower mark down to −12.8 eV, and can pull its centre too, which comes out at −4.31 eV, so neither is given as a value.", "Part of Sn 5p lies far down, among the s bands, which pull its lower mark down to −11.3 eV, and can pull its centre too, which comes out at −4.59 eV, so neither is given as a value.", "The remaining notes are on the crystal's structure and ground state.", "At its size, the gap in r²SCAN+rVV10 is typically 20 to 40% too narrow, by our tests, and can be under half the real one."]}, "run_times": {"this_property": ["Our DFT code, r²SCAN+rVV10 single point with density of states (12 atoms, 192 k-points, 1,176-point k-mesh for the density of states): 32 s on 16 vCPUs (AMD EPYC)."]}}